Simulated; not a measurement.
{"series": "Core levels after adsorption of MeSO3H on metals with adsorbed O", "what_changes": "the metal, with its usual cover of O", "about": "These values are gathered from the members' own records, and the series may have further members that aren't given here. A pair of members is compared in the methods that have both. The methods disagree on it if two put it in opposite orders, each by more than any stated margin, and it's otherwise too close to tell if one is within that margin. Signs are counted likewise. A percentage is null where the mean size is within the margin. Agreement between methods doesn't show that they're right.", "quantities": [{"quantity": "O 1s binding energy from the Fermi level, in eV", "methods_and_checks": ["Plane-wave PAW DFT in VASP 6.6.1, as the difference of total energies with and without a core hole, corrected on a surface for the hole's periodic images. Each functional takes the same structure, which r²SCAN+rVV10 in our DFT code relaxed, mostly from a learned potential's proposal. Each element's binding energies are tied to one measured line, so the functionals' agreement on their size shows little, and it's their changes between members that test them. The runs have a frozen core, and on our test molecules r²SCAN's 2p shifts of Al, Si, P and S were on average 6 to 7% larger than all-electron PySCF's, by up to 0.6 eV, and some metals' were off by as large a share or more. A small shift whose initial- and final-state parts nearly cancel can be off by a larger one. A member with unlike atoms of an element gives the sort that its note names. Unless the quantity names an element, that atom can be of another element from one member to the next, as the one that binds comes first. Outside metals each face has its own zero, its vacuum level, so a change of binding energy between faces includes that of their potentials, and spectra wouldn't show it as it stands. Members can differ in their site and coverage, and their own records have the known errors."], "members": [{"member": "Mo(110), with half a layer of O in threefold hollows (2×1)", "note": "1s of O in MeSO3H, bonded to S, and to Mo of the surface; its sort is unchecked against measurements", "r²SCAN": 532.26, "RPBE": 532.18, "PBEsol": 532.27}, {"member": "Ru(0001), with a quarter layer of O in hcp hollows (2×2)", "note": "1s of O in MeSO3H, bonded to S, and to Ru of the surface; its sort is unchecked against measurements", "r²SCAN": 532.02, "RPBE": 531.97, "PBEsol": 532.03}], "agreement": {"margin": 0.1, "all methods": {"on_each_member's_sign": {"agree": 2, "disagree": 0}, "on_each_pair's_order": {"agree": 1, "disagree": 0}}, "RPBE against r²SCAN": {"on_each_member's_sign": {"agree": 2, "disagree": 0}, "on_each_pair's_order": {"agree": 1, "disagree": 0}, "mean_difference": -0.065, "mean_absolute_difference_as_percent_of_the_mean_size": 0.0, "mean_absolute_difference_in_changes_between_members_as_percent_of_their_mean_size": 12.5}, "PBEsol against r²SCAN": {"on_each_member's_sign": {"agree": 2, "disagree": 0}, "on_each_pair's_order": {"agree": 1, "disagree": 0}, "mean_difference": 0.01, "mean_absolute_difference_as_percent_of_the_mean_size": 0.0, "mean_absolute_difference_in_changes_between_members_as_percent_of_their_mean_size": 0.0}}}, {"quantity": "shift from free MeSO3H's O bonded to S, in eV", "methods_and_checks": ["Plane-wave PAW DFT in VASP 6.6.1, as the difference of total energies with and without a core hole, corrected on a surface for the hole's periodic images. Each functional takes the same structure, which r²SCAN+rVV10 in our DFT code relaxed, mostly from a learned potential's proposal. Each element's binding energies are tied to one measured line, so the functionals' agreement on their size shows little, and it's their changes between members that test them. The runs have a frozen core, and on our test molecules r²SCAN's 2p shifts of Al, Si, P and S were on average 6 to 7% larger than all-electron PySCF's, by up to 0.6 eV, and some metals' were off by as large a share or more. A small shift whose initial- and final-state parts nearly cancel can be off by a larger one. A member with unlike atoms of an element gives the sort that its note names. Unless the quantity names an element, that atom can be of another element from one member to the next, as the one that binds comes first. Outside metals each face has its own zero, its vacuum level, so a change of binding energy between faces includes that of their potentials, and spectra wouldn't show it as it stands. Members can differ in their site and coverage, and their own records have the known errors."], "members": [{"member": "Mo(110), with half a layer of O in threefold hollows (2×1)", "note": "1s of O in MeSO3H, bonded to S, and to Mo of the surface; counted from free MeSO3H's O bonded to S (the one at 538.48 eV in r²SCAN, 1.43 Å from its heavy neighbour); its sort is unchecked against measurements", "r²SCAN": -1.13, "RPBE": -1.29, "PBEsol": -1.14}, {"member": "Ru(0001), with a quarter layer of O in hcp hollows (2×2)", "note": "1s of O in MeSO3H, bonded to S, and to Ru of the surface; counted from free MeSO3H's O bonded to S; its sort is unchecked against measurements", "r²SCAN": -1.17, "RPBE": -1.29, "PBEsol": -1.14}], "agreement": {"margin": 0.1, "all methods": {"on_each_member's_sign": {"agree": 2, "disagree": 0}, "on_each_pair's_order": {"agree": 0, "disagree": 0, "too_close_to_tell": 1}}, "RPBE against r²SCAN": {"on_each_member's_sign": {"agree": 2, "disagree": 0}, "on_each_pair's_order": {"agree": 0, "disagree": 0, "too_close_to_tell": 1}, "mean_difference": -0.14, "mean_absolute_difference_as_percent_of_the_mean_size": 12.2, "mean_absolute_difference_in_changes_between_members_as_percent_of_their_mean_size": null}, "PBEsol against r²SCAN": {"on_each_member's_sign": {"agree": 2, "disagree": 0}, "on_each_pair's_order": {"agree": 0, "disagree": 0, "too_close_to_tell": 1}, "mean_difference": 0.01, "mean_absolute_difference_as_percent_of_the_mean_size": 1.7, "mean_absolute_difference_in_changes_between_members_as_percent_of_their_mean_size": null}}}, {"quantity": "S 2p3/2 binding energy from the Fermi level, in eV", "methods_and_checks": ["Plane-wave PAW DFT in VASP 6.6.1, as the difference of total energies with and without a core hole, corrected on a surface for the hole's periodic images. Each functional takes the same structure, which r²SCAN+rVV10 in our DFT code relaxed, mostly from a learned potential's proposal. Each element's binding energies are tied to one measured line, so the functionals' agreement on their size shows little, and it's their changes between members that test them. The runs have a frozen core, and on our test molecules r²SCAN's 2p shifts of Al, Si, P and S were on average 6 to 7% larger than all-electron PySCF's, by up to 0.6 eV, and some metals' were off by as large a share or more. A small shift whose initial- and final-state parts nearly cancel can be off by a larger one. A member with unlike atoms of an element gives the sort that its note names. Unless the quantity names an element, that atom can be of another element from one member to the next, as the one that binds comes first. Outside metals each face has its own zero, its vacuum level, so a change of binding energy between faces includes that of their potentials, and spectra wouldn't show it as it stands. Members can differ in their site and coverage, and their own records have the known errors."], "members": [{"member": "Mo(110), with half a layer of O in threefold hollows (2×1)", "note": "2p3/2 of S in MeSO3H, bonded to 3 O and C; its sort is unchecked against measurements", "r²SCAN": 168.64, "RPBE": 168.38, "PBEsol": 168.22}, {"member": "Ru(0001), with a quarter layer of O in hcp hollows (2×2)", "note": "2p3/2 of S in MeSO3H, bonded to 3 O and C; its sort is unchecked against measurements", "r²SCAN": 168.4, "RPBE": 168.16, "PBEsol": 167.98}], "agreement": {"margin": 0.1, "all methods": {"on_each_member's_sign": {"agree": 2, "disagree": 0}, "on_each_pair's_order": {"agree": 1, "disagree": 0}}, "RPBE against r²SCAN": {"on_each_member's_sign": {"agree": 2, "disagree": 0}, "on_each_pair's_order": {"agree": 1, "disagree": 0}, "mean_difference": -0.25, "mean_absolute_difference_as_percent_of_the_mean_size": 0.1, "mean_absolute_difference_in_changes_between_members_as_percent_of_their_mean_size": 8.3}, "PBEsol against r²SCAN": {"on_each_member's_sign": {"agree": 2, "disagree": 0}, "on_each_pair's_order": {"agree": 1, "disagree": 0}, "mean_difference": -0.42, "mean_absolute_difference_as_percent_of_the_mean_size": 0.2, "mean_absolute_difference_in_changes_between_members_as_percent_of_their_mean_size": 0.0}}}, {"quantity": "shift from free MeSO3H's S bonded to 3 O and C, in eV", "methods_and_checks": ["Plane-wave PAW DFT in VASP 6.6.1, as the difference of total energies with and without a core hole, corrected on a surface for the hole's periodic images. Each functional takes the same structure, which r²SCAN+rVV10 in our DFT code relaxed, mostly from a learned potential's proposal. Each element's binding energies are tied to one measured line, so the functionals' agreement on their size shows little, and it's their changes between members that test them. The runs have a frozen core, and on our test molecules r²SCAN's 2p shifts of Al, Si, P and S were on average 6 to 7% larger than all-electron PySCF's, by up to 0.6 eV, and some metals' were off by as large a share or more. A small shift whose initial- and final-state parts nearly cancel can be off by a larger one. A member with unlike atoms of an element gives the sort that its note names. Unless the quantity names an element, that atom can be of another element from one member to the next, as the one that binds comes first. Outside metals each face has its own zero, its vacuum level, so a change of binding energy between faces includes that of their potentials, and spectra wouldn't show it as it stands. Members can differ in their site and coverage, and their own records have the known errors."], "members": [{"member": "Mo(110), with half a layer of O in threefold hollows (2×1)", "note": "2p3/2 of S in MeSO3H, bonded to 3 O and C; counted from free MeSO3H's S bonded to 3 O and C; its sort is unchecked against measurements", "r²SCAN": -1.13, "RPBE": -1.25, "PBEsol": -1.17}, {"member": "Ru(0001), with a quarter layer of O in hcp hollows (2×2)", "note": "2p3/2 of S in MeSO3H, bonded to 3 O and C; counted from free MeSO3H's S bonded to 3 O and C; its sort is unchecked against measurements", "r²SCAN": -1.25, "RPBE": -1.35, "PBEsol": -1.27}], "agreement": {"margin": 0.1, "all methods": {"on_each_member's_sign": {"agree": 2, "disagree": 0}, "on_each_pair's_order": {"agree": 0, "disagree": 0, "too_close_to_tell": 1}}, "RPBE against r²SCAN": {"on_each_member's_sign": {"agree": 2, "disagree": 0}, "on_each_pair's_order": {"agree": 0, "disagree": 0, "too_close_to_tell": 1}, "mean_difference": -0.11, "mean_absolute_difference_as_percent_of_the_mean_size": 9.2, "mean_absolute_difference_in_changes_between_members_as_percent_of_their_mean_size": 16.7}, "PBEsol against r²SCAN": {"on_each_member's_sign": {"agree": 2, "disagree": 0}, "on_each_pair's_order": {"agree": 0, "disagree": 0, "too_close_to_tell": 1}, "mean_difference": -0.03, "mean_absolute_difference_as_percent_of_the_mean_size": 2.5, "mean_absolute_difference_in_changes_between_members_as_percent_of_their_mean_size": 16.7}}}, {"quantity": "C 1s binding energy from the Fermi level, in eV", "methods_and_checks": ["Plane-wave PAW DFT in VASP 6.6.1, as the difference of total energies with and without a core hole, corrected on a surface for the hole's periodic images. Each functional takes the same structure, which r²SCAN+rVV10 in our DFT code relaxed, mostly from a learned potential's proposal. Each element's binding energies are tied to one measured line, so the functionals' agreement on their size shows little, and it's their changes between members that test them. The runs have a frozen core, and on our test molecules r²SCAN's 2p shifts of Al, Si, P and S were on average 6 to 7% larger than all-electron PySCF's, by up to 0.6 eV, and some metals' were off by as large a share or more. A small shift whose initial- and final-state parts nearly cancel can be off by a larger one. A member with unlike atoms of an element gives the sort that its note names. Unless the quantity names an element, that atom can be of another element from one member to the next, as the one that binds comes first. Outside metals each face has its own zero, its vacuum level, so a change of binding energy between faces includes that of their potentials, and spectra wouldn't show it as it stands. Members can differ in their site and coverage, and their own records have the known errors."], "members": [{"member": "Mo(110), with half a layer of O in threefold hollows (2×1)", "note": "1s of C in MeSO3H, bonded to 3 H and S; its sort is unchecked against measurements", "r²SCAN": 285.79, "RPBE": 285.81, "PBEsol": 285.7}, {"member": "Ru(0001), with a quarter layer of O in hcp hollows (2×2)", "note": "1s of C in MeSO3H, bonded to 3 H and S; its sort is unchecked against measurements", "r²SCAN": 285.39, "RPBE": 285.4, "PBEsol": 285.28}], "agreement": {"margin": 0.1, "all methods": {"on_each_member's_sign": {"agree": 2, "disagree": 0}, "on_each_pair's_order": {"agree": 1, "disagree": 0}}, "RPBE against r²SCAN": {"on_each_member's_sign": {"agree": 2, "disagree": 0}, "on_each_pair's_order": {"agree": 1, "disagree": 0}, "mean_difference": 0.015, "mean_absolute_difference_as_percent_of_the_mean_size": 0.0, "mean_absolute_difference_in_changes_between_members_as_percent_of_their_mean_size": 2.5}, "PBEsol against r²SCAN": {"on_each_member's_sign": {"agree": 2, "disagree": 0}, "on_each_pair's_order": {"agree": 1, "disagree": 0}, "mean_difference": -0.1, "mean_absolute_difference_as_percent_of_the_mean_size": 0.0, "mean_absolute_difference_in_changes_between_members_as_percent_of_their_mean_size": 5.0}}}, {"quantity": "shift from free MeSO3H's C bonded to 3 H and S, in eV", "methods_and_checks": ["Plane-wave PAW DFT in VASP 6.6.1, as the difference of total energies with and without a core hole, corrected on a surface for the hole's periodic images. Each functional takes the same structure, which r²SCAN+rVV10 in our DFT code relaxed, mostly from a learned potential's proposal. Each element's binding energies are tied to one measured line, so the functionals' agreement on their size shows little, and it's their changes between members that test them. The runs have a frozen core, and on our test molecules r²SCAN's 2p shifts of Al, Si, P and S were on average 6 to 7% larger than all-electron PySCF's, by up to 0.6 eV, and some metals' were off by as large a share or more. A small shift whose initial- and final-state parts nearly cancel can be off by a larger one. A member with unlike atoms of an element gives the sort that its note names. Unless the quantity names an element, that atom can be of another element from one member to the next, as the one that binds comes first. Outside metals each face has its own zero, its vacuum level, so a change of binding energy between faces includes that of their potentials, and spectra wouldn't show it as it stands. Members can differ in their site and coverage, and their own records have the known errors."], "members": [{"member": "Mo(110), with half a layer of O in threefold hollows (2×1)", "note": "1s of C in MeSO3H, bonded to 3 H and S; counted from free MeSO3H's C bonded to 3 H and S; its sort is unchecked against measurements", "r²SCAN": -1.25, "RPBE": -1.3, "PBEsol": -1.24}, {"member": "Ru(0001), with a quarter layer of O in hcp hollows (2×2)", "note": "1s of C in MeSO3H, bonded to 3 H and S; counted from free MeSO3H's C bonded to 3 H and S; its sort is unchecked against measurements", "r²SCAN": -1.53, "RPBE": -1.59, "PBEsol": -1.52}], "agreement": {"margin": 0.1, "all methods": {"on_each_member's_sign": {"agree": 2, "disagree": 0}, "on_each_pair's_order": {"agree": 1, "disagree": 0}}, "RPBE against r²SCAN": {"on_each_member's_sign": {"agree": 2, "disagree": 0}, "on_each_pair's_order": {"agree": 1, "disagree": 0}, "mean_difference": -0.055, "mean_absolute_difference_as_percent_of_the_mean_size": 4.0, "mean_absolute_difference_in_changes_between_members_as_percent_of_their_mean_size": 3.6}, "PBEsol against r²SCAN": {"on_each_member's_sign": {"agree": 2, "disagree": 0}, "on_each_pair's_order": {"agree": 1, "disagree": 0}, "mean_difference": 0.01, "mean_absolute_difference_as_percent_of_the_mean_size": 0.7, "mean_absolute_difference_in_changes_between_members_as_percent_of_their_mean_size": 0.0}}}, {"quantity": "shift from free MeSO3H's O bonded to H and S, in eV", "methods_and_checks": ["Plane-wave PAW DFT in VASP 6.6.1, as the difference of total energies with and without a core hole, corrected on a surface for the hole's periodic images. Each functional takes the same structure, which r²SCAN+rVV10 in our DFT code relaxed, mostly from a learned potential's proposal. Each element's binding energies are tied to one measured line, so the functionals' agreement on their size shows little, and it's their changes between members that test them. The runs have a frozen core, and on our test molecules r²SCAN's 2p shifts of Al, Si, P and S were on average 6 to 7% larger than all-electron PySCF's, by up to 0.6 eV, and some metals' were off by as large a share or more. A small shift whose initial- and final-state parts nearly cancel can be off by a larger one. A member with unlike atoms of an element gives the sort that its note names. Unless the quantity names an element, that atom can be of another element from one member to the next, as the one that binds comes first. Outside metals each face has its own zero, its vacuum level, so a change of binding energy between faces includes that of their potentials, and spectra wouldn't show it as it stands. Members can differ in their site and coverage, and their own records have the known errors."], "members": [{"member": "Mo(110), with half a layer of O in threefold hollows (2×1)", "note": "1s of O in MeSO3H, bonded to H and S; counted from free MeSO3H's O bonded to H and S; its sort is unchecked against measurements", "r²SCAN": -1.96, "RPBE": -2.05, "PBEsol": -1.94}, {"member": "Ru(0001), with a quarter layer of O in hcp hollows (2×2)", "note": "1s of O in MeSO3H, bonded to H and S; counted from free MeSO3H's O bonded to H and S; its sort is unchecked against measurements", "r²SCAN": -2.01, "RPBE": -2.08, "PBEsol": -1.97}], "agreement": {"margin": 0.1, "all methods": {"on_each_member's_sign": {"agree": 2, "disagree": 0}, "on_each_pair's_order": {"agree": 0, "disagree": 0, "too_close_to_tell": 1}}, "RPBE against r²SCAN": {"on_each_member's_sign": {"agree": 2, "disagree": 0}, "on_each_pair's_order": {"agree": 0, "disagree": 0, "too_close_to_tell": 1}, "mean_difference": -0.08, "mean_absolute_difference_as_percent_of_the_mean_size": 4.0, "mean_absolute_difference_in_changes_between_members_as_percent_of_their_mean_size": null}, "PBEsol against r²SCAN": {"on_each_member's_sign": {"agree": 2, "disagree": 0}, "on_each_pair's_order": {"agree": 0, "disagree": 0, "too_close_to_tell": 1}, "mean_difference": 0.03, "mean_absolute_difference_as_percent_of_the_mean_size": 1.5, "mean_absolute_difference_in_changes_between_members_as_percent_of_their_mean_size": null}}}, {"quantity": "shift from the substrate's own line, of a surface atom that the species has changed, in eV", "methods_and_checks": ["Plane-wave PAW DFT in VASP 6.6.1, as the difference of total energies with and without a core hole, corrected on a surface for the hole's periodic images. Each functional takes the same structure, which r²SCAN+rVV10 in our DFT code relaxed, mostly from a learned potential's proposal. Each element's binding energies are tied to one measured line, so the functionals' agreement on their size shows little, and it's their changes between members that test them. The runs have a frozen core, and on our test molecules r²SCAN's 2p shifts of Al, Si, P and S were on average 6 to 7% larger than all-electron PySCF's, by up to 0.6 eV, and some metals' were off by as large a share or more. A small shift whose initial- and final-state parts nearly cancel can be off by a larger one. A member with unlike atoms of an element gives the sort that its note names. Unless the quantity names an element, that atom can be of another element from one member to the next, as the one that binds comes first. Outside metals each face has its own zero, its vacuum level, so a change of binding energy between faces includes that of their potentials, and spectra wouldn't show it as it stands. Members can differ in their site and coverage, and their own records have the known errors."], "members": [{"member": "Mo(110), with half a layer of O in threefold hollows (2×1)", "note": "3d5/2 of surface Mo bonded to O and 10 Mo, and to O of the species; its sort is unchecked against measurements", "r²SCAN": 0.31, "RPBE": 0.25, "PBEsol": 0.26}, {"member": "Ru(0001), with a quarter layer of O in hcp hollows (2×2)", "note": "3d5/2 of surface Ru bonded to 9 Ru, and to O of the species; its sort is unchecked against measurements", "r²SCAN": -0.28, "RPBE": -0.26, "PBEsol": -0.22}], "agreement": {"margin": 0.1, "all methods": {"on_each_member's_sign": {"agree": 2, "disagree": 0}, "on_each_pair's_order": {"agree": 1, "disagree": 0}}, "RPBE against r²SCAN": {"on_each_member's_sign": {"agree": 2, "disagree": 0}, "on_each_pair's_order": {"agree": 1, "disagree": 0}, "mean_difference": -0.02, "mean_absolute_difference_as_percent_of_the_mean_size": 13.6, "mean_absolute_difference_in_changes_between_members_as_percent_of_their_mean_size": 13.6}, "PBEsol against r²SCAN": {"on_each_member's_sign": {"agree": 2, "disagree": 0}, "on_each_pair's_order": {"agree": 1, "disagree": 0}, "mean_difference": 0.005, "mean_absolute_difference_as_percent_of_the_mean_size": 18.6, "mean_absolute_difference_in_changes_between_members_as_percent_of_their_mean_size": 18.6}}}]}